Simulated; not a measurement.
{"formula": "Sc2CuAl", "space_group": "Amm2", "property": "electric field gradients and quadrupole couplings", "method": {"name": "r²SCAN", "program": "dft", "known_error": "In our tests on 74 crystals, none a known magnet or with a U, 83 quadrupole couplings lay typically 10% from the measured ones, but small ones can be far off, and in four salts with nearly degenerate d orbitals Fe's Mössbauer splittings were mostly 1.6 to 3 times too large."}, "notes": ["The gradients are for atoms at rest. Vzz is the tensor's principal value of largest size. A coupling is the size of eQVzz/h, for the isotope's tabulated quadrupole moment Q (Stone, IAEA, INDC(NDS)-0833, 2021). A site's number counts its element's sites in the structure's order.", "The gradients are those of the magnetic state, whose order, uneven filling of the orbitals or slight distortion can give a site a gradient or an asymmetry that the structure's symmetry forbids. Where it makes a site's atoms differ, the largest is given. An NQR line leaves out the hyperfine field of that order, which would split it."], "caution": "Some of these results are doubtful; see the notes after them.", "values": {"sites": {"Sc1": {"Vzz_1e21_V_per_m2": -1.69, "asymmetry": 0.41, "isotope": "45Sc", "quadrupole_coupling_size_MHz": 9.0, "highest_NQR_line_MHz": 1.9}, "Sc2": {"Vzz_1e21_V_per_m2": 0.74, "asymmetry": 0.43, "isotope": "45Sc", "quadrupole_coupling_size_MHz": 3.92, "highest_NQR_line_MHz": 0.824}, "Cu": {"Vzz_1e21_V_per_m2": 4.69, "asymmetry": 0.2, "Vzz_axis": "along b", "isotope": "63Cu", "quadrupole_coupling_size_MHz": 25.0, "highest_NQR_line_MHz": 12.6}, "Al": {"Vzz_1e21_V_per_m2": 3.0, "asymmetry": 0.15, "isotope": "27Al", "quadrupole_coupling_size_MHz": 10.6, "highest_NQR_line_MHz": 3.18}}}, "structure": {"cell": {"a": 4.254, "b": 3.356, "c": 10.655}, "sites": [["Sc", "2a", 0, 0, 0], ["Sc", "2b", 0.5, 0, 0.3115], ["Cu", "2a", 0, 0, 0.725], ["Al", "2b", 0.5, 0, 0.5904]], "relaxed_in": "r²SCAN", "starting_structure": "a calculated one from the Alexandria database"}, "ground_state": {"method": "r²SCAN", "program": "dft", "energy_above_hull_meV_per_atom": 74, "magnetic_order": "ferromagnetic", "kind_of_order_is_decided_in_this_method": false}, "notes_on_the_results": {"notes": ["By Löwdin's projections, Cu's d orbitals hold 9.68 electrons, and dxy + dx²−y² − (dxz + dyz)/2 − dz² is −0.04, with z along the axis of Vzz. These counts move charge from anions to cations, so they compare only between sites with like neighbours, and to about 0.03 electron. A positive imbalance makes Vzz more positive, but uneven p orbitals, which aren't counted, often outweigh it.", "At Sc1, Sc2 and Al, a coarser mesh of k-points may change the gradient by up to a quarter, or by 0.04 × 10²¹ V/m² where it is small.", "The remaining notes are on the crystal's structure and ground state.", "Another structure of this formula, one from Alexandria in space group P4/mmm, lies 61 meV per atom below the crystal.", "The magnetic order is undecided, since the lowest states are too close to rank with confidence. DFT often gives a metal weak moments that the real one lacks, so this one's may not be real."]}, "run_times": {"this_property": ["r²SCAN single point with electric field gradients, 2 runs (4 atoms, spin-polarised): 2.0 min (4,992 k-points) and 3.3 min (13,068 k-points) on 16 vCPUs (Intel Xeon).", "r²SCAN single point (4 atoms, 3,000 k-points, spin-polarised): 50 s on 16 vCPUs (Intel Xeon).", "Together these used 98 vCPU-minutes."]}}